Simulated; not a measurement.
{"formula": "Ti7Sn4", "space_group": "R-3m", "property": "magnetic moments under pressure", "method": {"name": "r²SCAN, from cells of slightly less and more volume with the shape and atoms relaxed, at 0 K", "program": "dft", "known_error": "In our tests of r²SCAN on three strongly magnetic metals, the net moment's fall with pressure was within 12% of the measured one in two of them, but three times too small in YFe₂, and in 29 crystals whose d ln m/d ln V was 1 or more, another meta-GGA found no magnetic order in half, and typically differed by a factor of two in the rest."}, "notes": ["The values leave out spin–orbit coupling.", "The remaining notes are on the crystal's structure and ground state.", "r²SCAN can give a metal moments that are too large, or that the real one lacks, and can choose the wrong order."], "structure": {"cell": {"a": 5.735, "c": 22.25}, "sites": [["Ti", "3a", 0, 0, 0], ["Ti", "18h", 0.1625, 0.8375, 0.4402], ["Sn", "6c", 0, 0, 0.1226], ["Sn", "6c", 0, 0, 0.332]], "relaxed_in": "r²SCAN", "starting_structure": "a calculated one from the Open Quantum Materials Database"}, "values": {"log_moment_slope_with_log_volume": 3.3, "hydrostatic_bulk_modulus_GPa": 103}, "ground_state": {"method": "r²SCAN", "program": "dft", "energy_above_hull_meV_per_atom": 30, "magnetic_order": "antiferromagnetic"}, "notes_on_the_results": {"notes": ["With 2% less and more volume (steps of 0.02 in ln V), and the shape and atoms relaxed, in the same magnetic order, the pressure changes by +2.17 and −1.94 GPa, which is a bulk modulus of 103 GPa. Each 1% of volume changes a by 0.38% and c by 0.25%.", "The integral of the spin density's size, which is 0.58 μB per atom, changes by −5.94% when squeezed and by +7.25% when stretched, so d ln m/d ln V is 3.30."]}, "run_times": {"this_property": ["r²SCAN relaxation in a fixed cell, 7 runs (22 atoms, 338 k-points, spin-polarised): from 53 s (2 steps) to 90 s (4 steps) on 16 vCPUs (AMD EPYC), summing to 7.8 min."]}}